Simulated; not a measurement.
{"formula": "Rb2LiVCl6", "space_group": "C2/m", "property": "surface energy and band edges", "of": {"face": "(1 0 0)", "termination": "Rb, with Cl at 0.11 Å beneath it as cut"}, "method": {"name": "r²SCAN+U (U = 1 eV on V) on a slab, with HSE06 for the band edges that are marked so", "program": "dft", "known_error": "Magnets with a gap are untested, and on ten faces of other crystals ionisation energies were on average 0.8 eV too low in r²SCAN and 0.4 eV off in HSE06, and up to 1.7 and 1.1 too low. No slab in those tests had a U."}, "notes": ["The slab was started in the crystal's magnetic order, and no other was tried at the face.", "The moments are sizes, for each element's outermost atoms, however deep those lie. Each is within a sphere whose radius is about 0.4 of its atom's shortest bond, so a change in that bond at the face changes the value by that alone.", "The cut breaks 18.3 Rb–Cl (3.52 to 3.65 Å) and 2.3 Li–Cl (2.54 Å) bonds per nm², for the two new faces together.", "In the slab's middle, the orbitals that have a U started from the crystal's own filling. Near its faces they went on from a thinner slab's, which had started from that too. The free atoms were slightly shaken. The outer ions' other fillings weren't searched, and one may lie lower.", "The slab is bare and stoichiometric. A learned potential (PET-OMat) chose its cut and starting positions, from which r²SCAN+U relaxed it, with its middle held. A reconstruction may have been missed.", "The remaining notes are on the crystal's structure and ground state.", "In our tests on five chlorides and bromides, the gap in r²SCAN with a U was up to 1.5 eV too narrow.", "r²SCAN+U can choose the wrong magnetic order, or give one to a crystal that really has none.", "With a U, an order of the d orbitals can distort a crystal far more than it really does."], "caution": "Some of these results are doubtful; see the notes after them.", "values": {"surface_energy_J_per_m2": 0.16, "ionisation_energy_eV": 5.71, "electron_affinity_eV": 4.31, "ionisation_energy_hse06_eV": 6.56, "electron_affinity_hse06_eV": 3.71, "gap_at_face_eV": 1.4, "tensile_surface_stress_averaged_over_directions_N_per_m": 0.1, "outer_atoms_move_out_from_slab_middle_A": {"Rb": -0.38}, "moment_within_spheres_of_topmost_atoms_μB": {"V": 1.75}, "their_moment_within_spheres_in_the_crystal_μB": {"V": 1.75}}, "structure": {"cell": {"a": 12.209, "b": 7.045, "c": 12.38, "beta": 109.17}, "sites": [["Rb", "4i", 0.1258, 0, 0.3775], ["Rb", "4i", 0.2916, 0, 0.8728], ["Li", "4i", 0.4132, 0, 0.2381], ["V", "2a", 0, 0, 0], ["V", "2d", 0, 0.5, 0.5], ["Cl", "4i", 0.1986, 0, 0.1208], ["Cl", "4i", 0.382, 0, 0.6219], ["Cl", "8j", 0.042, 0.2407, 0.8826], ["Cl", "8j", 0.1189, 0.2621, 0.6203]], "relaxed_in": "r²SCAN+U (U = 1 eV on V)", "starting_structure": "a calculated one from the Materials Cloud three-dimensional crystals database, as copied in the data set Massive Atomic Diversity", "slab": {"atoms": 60, "thickness_A": 17.3, "surface_cell": {"a": 7.04, "b": 12.38, "gamma": 90.0}}}, "ground_state": {"method": "r²SCAN+U", "program": "dft", "energy_above_hull_meV_per_atom": 0, "magnetic_order": "ferromagnetic", "kind_of_order_is_decided_in_this_method": false}, "notes_on_the_results": {"notes": ["In HSE06 the crystal and the slab may have their open shells in different states, so its band edges are less sure.", "The remaining notes are on the crystal's structure and ground state.", "The crystal's structure is within 0.1 Å of space group R-3m.", "The crystal's relaxation began in space group R-3m with 20 atoms in the primitive cell, and didn't keep that symmetry.", "The magnetic order is undecided, since the lowest states are too close to rank with confidence. The spins lie 7.0 Å or more apart and hardly couple, so they would be paramagnetic at all but the lowest temperatures.", "The gap depends on the order: in r²SCAN+U and on the same k-points, another state, with opposed spins and no net moment, has a gap that is 0.10 eV wider."]}, "run_times": {"this_property": ["The learned potential PET-OMat, first guess at the structure, which DFT may not use (20 atoms): 16 s on 4 vCPUs (Intel Xeon).", "The learned potential PET-OMat, screening and relaxations of candidate slabs, 4 runs: from 52 s (at most 96 atoms, 1 face) to 5.3 min (at most 96 atoms, 14 faces) on 16 vCPUs (AMD EPYC), summing to 12 min.", "r²SCAN+U relaxation in a fixed cell, 9 runs (spin-polarised): from 32 s (20 atoms, 28 k-points, 5 steps) to 4.8 min (100 atoms, 4 k-points, cell with vacuum, 5 steps) on 16 vCPUs (AMD EPYC), summing to 21 min.", "r²SCAN+U single point, 12 runs (spin-polarised): from 11 s (20 atoms, 28 k-points) to 2.4 min (100 atoms, 4 k-points, cell with vacuum) on 16 vCPUs (AMD EPYC), summing to 11 min.", "r²SCAN+U single point with band energies, 3 runs (spin-polarised, cell with vacuum): from 2.5 min (60 atoms, 6 k-points, bands at 17 k-points) to 6.5 min (100 atoms, 4 k-points, bands at 14 k-points) on 16 vCPUs (AMD EPYC), summing to 15 min.", "r²SCAN+U single point with band energies (20 atoms, 15 k-points, bands at 1 k-point, spin-polarised): 17 s on 4 vCPUs (AMD EPYC).", "HSE06 single point with band energies (20 atoms, 15 k-points, bands at 4 k-points, spin-polarised): 85 s on 16 vCPUs (AMD EPYC).", "HSE06 single point, 3 runs (spin-polarised, cell with vacuum): from 18 min (40 atoms, 2 k-points) to 53 min (60 atoms, 1 k-point) on 16 vCPUs (AMD EPYC), summing to 2.1 h.", "HSE06 single point, with its SCF unconverged (60 atoms, 1 k-point, spin-polarised, cell with vacuum): 2.9 min on 16 vCPUs (AMD EPYC).", "Together these used 50 vCPU-hours.", "These runs were for 3 cuts of its faces together."]}}